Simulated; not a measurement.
{"material": "Sn on AlGaAs₂(001)", "family": "semiconductors under one contact", "design": {"semiconductor": "AlGaAs2", "face": "(001)", "contact": "Sn"}, "name": "Sn on AlGaAs₂(001)", "semiconductor": "AlGaAs2", "semiconductor_face": "(001)", "contact": "Sn", "contact_structure": "white tin", "contact_space_group": "I4_1/amd", "spin": "none, so any magnetic order is left out", "terminating_element": null, "segregated_element": null, "method": "Periodic cells of alternating semiconductor and contact, each with two interfaces and its own orientation of the contact, which takes the strain. The learned potential PET-MAD chose each cell's endings and arrangement. Our DFT code then relaxed all but the semiconductor's middle in r²SCAN (PAW, 480 eV). A barrier joins r²SCAN's Fermi level to the bulk's HSE06 band edges through the electrostatic potential in that middle, with spin–orbit coupling in the valence edge. It and the interface energy are means of the cell's two interfaces. The interface energy is against the bulk semiconductor and the strained contact, whose strain energy is the learned potential's, at the chemical potentials given, which are in the middle of any range that is left free, and against the pure element for any added atoms. That with no reservoir has each cell at the potentials that favour it least, of those that the two crystals allow with the difference between the two mixed elements held as given. A relaxation has settled once its forces are under 0.12 eV/Å and the next step promises under 0.03 eV, or once they are under 0.35 eV/Å and two steps have gained under 0.03 eV.", "check_against_measurements": {"summary": "The calculated electron barriers were compared with 84 published values, for cleanly laid metals and a few silicides on 16 semiconductors, and their difference between two semiconductors under one contact was 0.42 eV off (root mean square), or 0.38 eV without two partly finished cases. Diamond, SiC, GaN and ZnO were then set aside, as their barriers had been 0.6 to 1.2 eV off in separate checks of changing the contact, and on the other eleven it was 0.30 eV off, against 0.58 eV for predicting none, with barriers that were 0.16 eV too low on average, and nearly 0.4 eV on ZnS, ZnTe and CdTe. The difference between two contacts on one III–V crystal was worse than predicting none, and so was that between two nitrides or other such compounds on Si or Ge. On Ge, counting a later comparison, six of the seven contacts that were calculated under 0.35 eV measure 0.49 to 0.60. The ordered alloys, InAs, GaSb, AlSb, AlP, BP, BAs, BeTe, CdSe, the polar faces of CdS, compound contacts on any of these but Si and Ge, hole barriers, interface energies and the effect of changing the face are unchecked.", "properties": {"electron barrier": {"bar": "missed, with an error in a change of 0.42 eV, against a bar of 0.40 and 1.50 for predicting no change, once two partly finished cases are counted", "least_change_taken_as_resolved": "0.45 eV"}}, "failed": {"a barrier's change between two contacts on one III–V crystal": "an error in a change of 0.22 eV, against a bar of 0.40 and 0.17 for predicting no change", "a barrier's change between two nitrides or other such compounds on Si or Ge": "an error in a change of 0.36 eV, against a bar of 0.40 and 0.26 for predicting no change"}}, "notes": ["arsenic's chemical potential is against its layers as r²SCAN relaxed them, which lie much further apart than in grey arsenic", "every interface is clean and at 0 K; the search lets the outer 3 to 4 Å of each crystal mix, which for a reactive metal can take up most or all of the contact, as that may be only 11 Å thick", "the search is short and can miss the lowest arrangement, and the barriers have no image lowering or band bending", "the k-mesh is shifted to leave out the zone's centre, so states at a band's very edge aren't sampled; a negative barrier means that the Fermi level lies in the band, and its size is rough", "VASP supplied the band edges' small steps from the k-mesh to the true extrema, and the spin–orbit shift", "the two mixed elements' chemical potentials differ as the energies of formation of AlAs and GaAs do, or as nearly as the contact allows", "AlGaAs₂ is an ordered crystal, which stands for the alloy with equal parts", "a parent compound's calculated gap is 0.2 to 0.4 eV too narrow, so this crystal's is probably narrower than the real alloy's"], "caution": "Some of these results are doubtful; see the notes after them.", "electron_barrier_eV": 0.83, "hole_barrier_eV": 0.91, "hse06_band_gap_eV": 1.74, "interface_energy_J_per_m2": 0.45, "interface_energy_with_no_reservoir_J_per_m2": 0.67, "values_are": "means over the cells", "cells_without_a_result": 0, "barrier_standard_error_eV": 0.1, "barrier_standard_error_is": "from the 0.14 eV by which such a contact's cells usually scatter", "chemical_potentials_against_the_elements_eV": {"Al": -0.79, "Ga": -0.45, "As": -0.45, "Sn": 0.0}, "cells": [{"contact_face": "(110)", "contact_strains_percent": [0.8, -3.5], "area_angstrom2": 64.5, "formula": "Al16As36Ga16Sn39", "electron_barrier_eV": 0.87, "hole_barrier_eV": 0.87, "interface_energy_J_per_m2": 0.45, "k_mesh": [4, 4, 1], "largest_force_eV_per_angstrom": 0.092, "relaxation_settled": true, "thickest_mixed_layer_angstrom": 0.0, "contact_atoms": 39, "contact_atoms_over_3.6_angstrom_from_the_semiconductors": 31, "structure_from_the_learned_potential": {"lattice_angstrom": [[-8.029, 0.0, 0.0], [-4.015, -8.029, 0.0], [-0.742, 3.606, 41.408]], "species": ["Sn", "Sn", "Sn", "Sn", "Sn", "Sn", "Sn", "Sn", "Sn", "Sn", "As", "As", "As", "As", "Al", "Al", "Al", "Al", "As", "As", "As", "As", "Ga", "Ga", "Ga", "Ga", "As", "As", "As", "As", "Al", "Al", "Al", "Al", "As", "As", "As", "As", "Ga", "Ga", "Ga", "Ga", "As", "As", "As", "As", "Al", "Al", "Al", "Al", "As", "As", "As", "As", "Ga", "Ga", "Ga", "Ga", "As", "As", "As", "As", "Al", "Al", "Al", "Al", "As", "As", "As", "As", "Ga", "Ga", "Ga", "Ga", "As", "As", "As", "As", "Sn", "Sn", "Sn", "Sn", "Sn", "Sn", "Sn", "Sn", "Sn", "Sn", "Sn", "Sn", "Sn", "Sn", "Sn", "Sn", "Sn", "Sn", "Sn", "Sn", "Sn", "Sn", "Sn", "Sn", "Sn", "Sn", "Sn", "Sn", "Sn"], "cartesian_positions_angstrom": [[-10.014, -6.822, -15.819], [-5.991, -5.093, -15.848], [-1.978, -0.116, -15.744], [-1.914, -3.76, -15.76], [-7.487, -1.921, -14.846], [-4.41, -2.035, -14.794], [-7.999, -4.468, -13.112], [-3.995, -7.548, -13.054], [-8.045, -7.533, -13.092], [-4.033, -4.504, -13.063], [-6.029, -7.982, -11.36], [-10.02, -4.052, -11.373], [-10.021, -7.968, -11.326], [-6.024, -4.061, -11.329], [-2.009, -2.004, -9.999], [-6.019, -2.001, -9.977], [-10.03, -6.0, -9.879], [-6.025, -6.027, -9.877], [-4.008, -2.005, -8.56], [-8.033, -2.003, -8.564], [-4.012, -6.017, -8.493], [-8.028, -6.017, -8.484], [-4.013, -0.01, -7.089], [-4.013, -3.999, -7.091], [-8.027, -0.008, -7.094], [-8.027, -3.995, -7.089], [-2.005, -4.006, -5.672], [-6.019, -4.005, -5.672], [-10.036, -8.038, -5.672], [-6.018, -8.036, -5.672], [-10.037, -6.022, -4.256], [-6.022, -6.022, -4.256], [-6.022, -2.007, -4.256], [-2.007, -2.007, -4.256], [-8.029, -6.022, -2.844], [-4.015, -6.022, -2.844], [-4.015, -2.007, -2.844], [-8.029, -2.007, -2.844], [-8.029, -4.015, -1.422], [-4.015, -4.015, -1.422], [-4.015, 0.0, -1.422], [0.0, 0.0, -1.422], [-2.007, -4.015, 0.0], [-6.022, -4.015, 0.0], [-10.037, -8.029, 0.0], [-6.022, -8.029, 0.0], [-10.037, -6.022, 1.411], [-6.022, -6.022, 1.411], [-6.022, -2.007, 1.411], [-2.007, -2.007, 1.411], [-8.029, -6.022, 2.822], [-4.015, -6.022, 2.822], [-4.015, -2.007, 2.822], [-8.029, -2.007, 2.822], [-8.029, -4.015, 4.245], [-4.015, -4.015, 4.245], [-4.015, 0.0, 4.245], [0.0, 0.0, 4.245], [-2.007, -4.019, 5.672], [-6.022, -4.015, 5.672], [-10.04, -8.032, 5.679], [-6.018, -8.035, 5.68], [-6.028, -2.013, 7.082], [-6.019, -6.019, 7.078], [-10.043, -6.022, 7.082], [-2.004, -2.018, 7.081], [-8.029, -6.047, 8.504], [-8.032, -2.052, 8.506], [-4.016, -1.996, 8.506], [-4.019, -5.989, 8.504], [-0.009, -0.005, 9.848], [-8.034, -4.074, 9.944], [-4.014, -3.97, 9.944], [-4.011, -0.006, 9.953], [-1.957, -0.008, 11.338], [-6.077, -0.016, 11.303], [-2.007, -4.001, 11.384], [-6.023, -4.042, 11.378], [-1.588, -1.975, 13.112], [-5.621, -6.062, 13.108], [-10.417, -6.058, 13.053], [-6.411, -1.997, 13.059], [-4.053, -1.59, 14.879], [-8.074, -6.464, 14.881], [-3.919, -4.628, 15.428], [-7.878, 0.006, 15.372], [-7.935, -3.439, 15.439], [-6.084, -1.59, 17.262], [-2.165, 0.069, 17.197], [-10.086, -6.348, 17.268], [-6.062, -4.824, 17.431], [-2.084, -3.057, 17.38], [-8.211, -1.591, 19.41], [-4.221, -0.014, 19.366], [-4.231, -6.493, 19.396], [-8.297, -4.808, 19.391], [-4.251, -3.222, 19.408], [-6.415, -3.176, 21.531], [-2.354, -1.53, 21.513], [-6.373, 0.072, 21.491], [-6.403, -6.36, 21.463], [-10.457, -4.782, 21.474], [-8.61, -3.225, 23.574], [-4.561, -1.638, 23.563], [-8.524, 0.016, 23.572], [-8.524, -6.429, 23.608], [-4.502, -4.873, 23.661]]}, "structure_relaxed_in_r2scan": {"lattice_angstrom": [[-8.029, 0.0, 0.0], [-4.015, -8.029, 0.0], [-0.87, 3.424, 41.415]], "species": ["Sn", "Sn", "Sn", "Sn", "Sn", "Sn", "Sn", "Sn", "Sn", "Sn", "As", "As", "As", "As", "Al", "Al", "Al", "Al", "As", "As", "As", "As", "Ga", "Ga", "Ga", "Ga", "As", "As", "As", "As", "Al", "Al", "Al", "Al", "As", "As", "As", "As", "Ga", "Ga", "Ga", "Ga", "As", "As", "As", "As", "Al", "Al", "Al", "Al", "As", "As", "As", "As", "Ga", "Ga", "Ga", "Ga", "As", "As", "As", "As", "Al", "Al", "Al", "Al", "As", "As", "As", "As", "Ga", "Ga", "Ga", "Ga", "As", "As", "As", "As", "Sn", "Sn", "Sn", "Sn", "Sn", "Sn", "Sn", "Sn", "Sn", "Sn", "Sn", "Sn", "Sn", "Sn", "Sn", "Sn", "Sn", "Sn", "Sn", "Sn", "Sn", "Sn", "Sn", "Sn", "Sn", "Sn", "Sn", "Sn", "Sn"], "cartesian_positions_angstrom": [[-9.979, -6.88, -15.794], [-5.908, -5.099, -15.8], [-1.918, -0.157, -15.732], [-1.943, -3.806, -15.773], [-7.418, -2.023, -14.93], [-4.344, -1.976, -14.775], [-8.011, -4.493, -13.114], [-3.986, -7.527, -13.109], [-8.07, -7.539, -13.053], [-4.077, -4.494, -13.054], [-6.015, -7.994, -11.368], [-10.04, -4.043, -11.378], [-10.058, -7.982, -11.314], [-6.058, -4.056, -11.31], [-2.013, -2.006, -9.996], [-6.036, -2.003, -9.965], [-10.045, -5.997, -9.893], [-6.03, -6.04, -9.889], [-4.016, -2.008, -8.552], [-8.044, -2.004, -8.545], [-4.021, -6.018, -8.485], [-8.037, -6.021, -8.484], [-4.02, -0.01, -7.096], [-4.02, -4.001, -7.094], [-8.033, -0.009, -7.094], [-8.033, -4.002, -7.094], [-2.011, -4.009, -5.67], [-6.026, -4.007, -5.67], [-10.04, -8.037, -5.67], [-6.026, -8.034, -5.671], [-10.037, -6.022, -4.256], [-6.022, -6.022, -4.256], [-6.022, -2.007, -4.256], [-2.007, -2.007, -4.256], [-8.029, -6.022, -2.844], [-4.015, -6.022, -2.844], [-4.015, -2.007, -2.844], [-8.029, -2.007, -2.844], [-8.029, -4.015, -1.422], [-4.015, -4.015, -1.422], [-4.015, 0.0, -1.422], [0.0, 0.0, -1.422], [-2.007, -4.015, 0.0], [-6.022, -4.015, 0.0], [-10.037, -8.029, 0.0], [-6.022, -8.029, 0.0], [-10.037, -6.022, 1.411], [-6.022, -6.022, 1.411], [-6.022, -2.007, 1.411], [-2.007, -2.007, 1.411], [-8.029, -6.022, 2.822], [-4.015, -6.022, 2.822], [-4.015, -2.007, 2.822], [-8.029, -2.007, 2.822], [-8.029, -4.015, 4.245], [-4.015, -4.015, 4.245], [-4.015, 0.0, 4.245], [0.0, 0.0, 4.245], [-2.005, -4.014, 5.661], [-6.02, -4.008, 5.662], [-10.038, -8.028, 5.668], [-6.017, -8.026, 5.669], [-6.021, -2.006, 7.084], [-6.011, -6.01, 7.081], [-10.036, -6.018, 7.081], [-1.995, -2.011, 7.078], [-8.021, -6.034, 8.495], [-8.024, -2.039, 8.498], [-4.002, -1.988, 8.492], [-4.007, -5.98, 8.497], [0.006, 0.006, 9.859], [-8.022, -4.057, 9.944], [-4.003, -3.961, 9.943], [-3.996, 0.003, 9.942], [-1.948, 0.015, 11.331], [-6.047, 0.001, 11.287], [-1.994, -3.994, 11.376], [-6.008, -4.023, 11.363], [-1.569, -1.968, 13.106], [-5.615, -6.031, 13.126], [-10.419, -6.048, 13.072], [-6.444, -1.982, 13.054], [-4.055, -1.548, 14.906], [-8.032, -6.456, 14.929], [-3.921, -4.573, 15.456], [-7.856, 0.102, 15.367], [-7.884, -3.451, 15.416], [-6.086, -1.591, 17.244], [-2.156, 0.098, 17.199], [-10.099, -6.332, 17.313], [-6.059, -4.794, 17.483], [-2.047, -3.036, 17.4], [-8.194, -1.61, 19.444], [-4.27, -0.027, 19.273], [-4.23, -6.515, 19.404], [-8.295, -4.838, 19.407], [-4.241, -3.23, 19.417], [-6.423, -3.223, 21.542], [-2.378, -1.54, 21.524], [-6.405, 0.055, 21.54], [-6.412, -6.42, 21.451], [-10.49, -4.821, 21.508], [-8.668, -3.248, 23.615], [-4.627, -1.656, 23.522], [-8.523, -0.054, 23.669], [-8.534, -6.462, 23.587], [-4.579, -4.887, 23.627]]}}, {"contact_face": "(100)", "contact_strains_percent": [4.5, -1.2], "area_angstrom2": 96.7, "formula": "Al24As54Ga24Sn47", "electron_barrier_eV": 0.79, "hole_barrier_eV": 0.95, "interface_energy_J_per_m2": 0.45, "rough_electron_barriers_at_the_semiconductors_upper_and_lower_faces_from_the_field_in_its_middle_eV": [0.73, 0.86], "k_mesh": [4, 4, 1], "largest_force_eV_per_angstrom": 0.1, "relaxation_settled": true, "thickest_mixed_layer_angstrom": 0.0, "contact_atoms": 47, "contact_atoms_over_3.6_angstrom_from_the_semiconductors": 35, "structure_from_the_learned_potential": {"lattice_angstrom": [[4.015, 8.029, 0.0], [-8.029, 8.029, 0.0], [0.407, -1.842, 39.494]], "species": ["Sn", "Sn", "Sn", "Sn", "Sn", "Sn", "Sn", "Sn", "Sn", "Sn", "Sn", "Sn", "Sn", "Sn", "Sn", "Sn", "Sn", "Sn", "As", "As", "As", "As", "As", "As", "Al", "Al", "Al", "Al", "Al", "Al", "As", "As", "As", "As", "As", "As", "Ga", "Ga", "Ga", "Ga", "Ga", "Ga", "As", "As", "As", "As", "As", "As", "Al", "Al", "Al", "Al", "Al", "Al", "As", "As", "As", "As", "As", "As", "Ga", "Ga", "Ga", "Ga", "Ga", "Ga", "As", "As", "As", "As", "As", "As", "Al", "Al", "Al", "Al", "Al", "Al", "As", "As", "As", "As", "As", "As", "Ga", "Ga", "Ga", "Ga", "Ga", "Ga", "As", "As", "As", "As", "As", "As", "Al", "Al", "Al", "Al", "Al", "Al", "As", "As", "As", "As", "As", "As", "Ga", "Ga", "Ga", "Ga", "Ga", "Ga", "As", "As", "As", "As", "As", "As", "Sn", "Sn", "Sn", "Sn", "Sn", "Sn", "Sn", "Sn", "Sn", "Sn", "Sn", "Sn", "Sn", "Sn", "Sn", "Sn", "Sn", "Sn", "Sn", "Sn", "Sn", "Sn", "Sn", "Sn", "Sn", "Sn", "Sn", "Sn", "Sn"], "cartesian_positions_angstrom": [[-5.289, 7.71, -16.735], [0.769, 4.478, -16.917], [-4.497, 4.929, -16.852], [-4.181, 15.829, -17.151], [0.877, 7.871, -16.966], [-2.027, 2.96, -16.292], [-4.345, 12.888, -17.762], [-1.755, 6.009, -15.895], [-2.471, 10.804, -16.509], [-0.233, 9.867, -14.764], [0.477, 2.071, -14.844], [-4.564, 9.808, -14.718], [-4.055, 4.409, -13.111], [-3.98, 15.619, -13.096], [-4.049, 12.483, -13.129], [0.011, 7.504, -13.032], [0.043, 4.454, -13.05], [-4.0, 7.486, -13.011], [-2.044, 12.099, -11.365], [-2.02, 4.069, -11.387], [2.047, 8.012, -11.358], [-1.995, 7.977, -11.333], [2.043, 4.094, -11.314], [-6.023, 7.981, -11.326], [-1.999, 2.029, -9.994], [-2.009, 10.056, -9.988], [-6.012, 10.052, -9.976], [-2.024, 14.046, -9.87], [-2.012, 6.01, -9.878], [2.024, 6.059, -9.868], [0.004, 10.041, -8.573], [-4.008, 10.034, -8.556], [0.003, 2.018, -8.564], [-4.02, 6.015, -8.496], [0.001, 6.027, -8.498], [-4.014, 14.058, -8.47], [-0.001, 8.047, -7.097], [-4.011, 8.036, -7.092], [0.003, 12.03, -7.092], [0.001, 0.026, -7.086], [0.004, 4.01, -7.092], [-4.012, 12.032, -7.085], [-2.002, 12.035, -5.671], [-6.018, 8.038, -5.672], [2.009, 4.007, -5.671], [2.005, 8.038, -5.674], [-2.004, 4.008, -5.674], [-2.004, 8.036, -5.674], [-2.007, 10.037, -4.256], [-6.022, 6.022, -4.256], [-6.022, 10.037, -4.256], [2.007, 6.022, -4.256], [2.007, 10.037, -4.256], [-2.007, 6.022, -4.256], [0.0, 10.037, -2.844], [-4.015, 6.022, -2.844], [-4.015, 10.037, -2.844], [-4.015, 14.051, -2.844], [0.0, 2.007, -2.844], [0.0, 6.022, -2.844], [0.0, 12.044, -1.422], [-4.015, 8.029, -1.422], [-4.015, 12.044, -1.422], [0.0, 0.0, -1.422], [0.0, 4.015, -1.422], [0.0, 8.029, -1.422], [-2.007, 12.044, 0.0], [-6.022, 8.029, 0.0], [2.007, 4.015, 0.0], [2.007, 8.029, 0.0], [-2.007, 4.015, 0.0], [-2.007, 8.029, 0.0], [-2.007, 10.037, 1.411], [-6.022, 6.022, 1.411], [-6.022, 10.037, 1.411], [2.007, 6.022, 1.411], [2.007, 10.037, 1.411], [-2.007, 6.022, 1.411], [0.0, 10.037, 2.822], [-4.015, 6.022, 2.822], [-4.015, 10.037, 2.822], [-4.015, 14.051, 2.822], [0.0, 2.007, 2.822], [0.0, 6.022, 2.822], [0.0, 12.044, 4.245], [-4.015, 8.029, 4.245], [-4.015, 12.044, 4.245], [0.0, 0.0, 4.245], [0.0, 4.015, 4.245], [0.0, 8.029, 4.245], [-2.004, 12.031, 5.668], [-6.023, 8.026, 5.682], [2.001, 4.019, 5.672], [2.012, 8.031, 5.674], [-2.004, 4.013, 5.684], [-2.01, 8.016, 5.678], [-2.015, 10.026, 7.073], [-6.039, 10.047, 7.076], [-2.001, 14.033, 7.071], [-1.984, 2.001, 7.085], [2.006, 6.026, 7.076], [-2.017, 6.018, 7.097], [-4.03, 10.082, 8.478], [0.008, 9.98, 8.48], [-4.013, 14.04, 8.487], [-4.03, 5.985, 8.515], [0.007, 2.01, 8.537], [0.006, 6.034, 8.518], [-4.048, 8.063, 9.841], [-4.011, 12.07, 9.947], [0.002, 11.951, 9.896], [-3.99, 16.019, 9.914], [0.009, 4.047, 9.94], [0.013, 8.024, 9.971], [-2.092, 8.092, 11.282], [-1.977, 11.979, 11.344], [-6.0, 8.077, 11.352], [-6.028, 11.984, 11.406], [-2.012, 3.973, 11.345], [2.075, 8.023, 11.383], [-2.547, 6.058, 12.892], [-5.536, 6.005, 12.95], [-2.626, 10.026, 13.094], [2.07, 5.982, 13.104], [-1.413, 2.01, 13.078], [-6.126, 9.994, 13.278], [0.02, 9.566, 14.399], [-0.318, 6.644, 14.622], [-3.651, 13.574, 14.91], [-1.576, 11.644, 16.161], [-1.723, 8.747, 17.884], [-3.255, 15.818, 16.69], [-0.066, 2.66, 17.069], [-0.759, 5.641, 17.278], [-3.72, 5.735, 17.166], [1.091, 9.745, 17.174], [2.956, 3.484, 16.923], [-4.336, 8.596, 16.24], [1.981, 6.908, 17.856], [1.954, 4.559, 19.816], [1.542, 8.417, 20.431], [0.382, 11.24, 19.702], [-4.175, 6.452, 19.989], [-4.741, 9.296, 19.291], [-2.593, 11.69, 19.021], [-3.175, 14.703, 19.488], [0.298, 1.729, 19.857], [-1.09, 4.603, 20.623], [-1.392, 7.534, 20.579]]}, "structure_relaxed_in_r2scan": {"lattice_angstrom": [[4.015, 8.029, 0.0], [-8.029, 8.029, 0.0], [0.389, -1.979, 39.57]], "species": ["Sn", "Sn", "Sn", "Sn", "Sn", "Sn", "Sn", "Sn", "Sn", "Sn", "Sn", "Sn", "Sn", "Sn", "Sn", "Sn", "Sn", "Sn", "As", "As", "As", "As", "As", "As", "Al", "Al", "Al", "Al", "Al", "Al", "As", "As", "As", "As", "As", "As", "Ga", "Ga", "Ga", "Ga", "Ga", "Ga", "As", "As", "As", "As", "As", "As", "Al", "Al", "Al", "Al", "Al", "Al", "As", "As", "As", "As", "As", "As", "Ga", "Ga", "Ga", "Ga", "Ga", "Ga", "As", "As", "As", "As", "As", "As", "Al", "Al", "Al", "Al", "Al", "Al", "As", "As", "As", "As", "As", "As", "Ga", "Ga", "Ga", "Ga", "Ga", "Ga", "As", "As", "As", "As", "As", "As", "Al", "Al", "Al", "Al", "Al", "Al", "As", "As", "As", "As", "As", "As", "Ga", "Ga", "Ga", "Ga", "Ga", "Ga", "As", "As", "As", "As", "As", "As", "Sn", "Sn", "Sn", "Sn", "Sn", "Sn", "Sn", "Sn", "Sn", "Sn", "Sn", "Sn", "Sn", "Sn", "Sn", "Sn", "Sn", "Sn", "Sn", "Sn", "Sn", "Sn", "Sn", "Sn", "Sn", "Sn", "Sn", "Sn", "Sn"], "cartesian_positions_angstrom": [[-5.145, 7.716, -16.778], [0.813, 4.451, -16.901], [-4.456, 4.881, -16.902], [-4.044, 15.91, -17.139], [1.034, 7.755, -16.729], [-2.014, 2.976, -16.297], [-4.313, 13.025, -17.811], [-1.684, 6.12, -15.958], [-2.504, 10.846, -16.548], [-0.276, 9.866, -14.751], [0.52, 2.021, -14.856], [-4.522, 9.844, -14.692], [-4.071, 4.426, -13.096], [-4.026, 15.616, -13.092], [-4.064, 12.463, -13.104], [0.022, 7.492, -12.989], [0.026, 4.447, -13.053], [-4.009, 7.494, -12.99], [-2.054, 12.073, -11.35], [-2.033, 4.051, -11.376], [2.04, 8.011, -11.312], [-2.0, 7.98, -11.309], [2.015, 4.063, -11.298], [-6.049, 7.976, -11.323], [-2.01, 2.026, -9.97], [-2.014, 10.046, -9.969], [-6.022, 10.032, -9.966], [-2.032, 14.035, -9.884], [-2.014, 6.0, -9.882], [2.018, 6.034, -9.866], [-0.003, 10.04, -8.546], [-4.016, 10.028, -8.538], [-0.001, 2.014, -8.54], [-4.027, 6.009, -8.488], [-0.002, 6.022, -8.482], [-4.016, 14.048, -8.457], [-0.007, 8.042, -7.094], [-4.018, 8.03, -7.094], [-0.001, 12.029, -7.088], [-0.004, 0.017, -7.085], [0.004, 4.006, -7.087], [-4.015, 12.024, -7.082], [-2.006, 12.037, -5.665], [-6.023, 8.036, -5.668], [2.008, 4.008, -5.664], [2.001, 8.036, -5.669], [-2.007, 4.009, -5.668], [-2.011, 8.035, -5.669], [-2.007, 10.037, -4.256], [-6.022, 6.022, -4.256], [-6.022, 10.037, -4.256], [2.007, 6.022, -4.256], [2.007, 10.037, -4.256], [-2.007, 6.022, -4.256], [0.0, 10.037, -2.844], [-4.015, 6.022, -2.844], [-4.015, 10.037, -2.844], [-4.015, 14.051, -2.844], [0.0, 2.007, -2.844], [0.0, 6.022, -2.844], [0.0, 12.044, -1.422], [-4.015, 8.029, -1.422], [-4.015, 12.044, -1.422], [0.0, 0.0, -1.422], [0.0, 4.015, -1.422], [0.0, 8.029, -1.422], [-2.007, 12.044, 0.0], [-6.022, 8.029, 0.0], [2.007, 4.015, 0.0], [2.007, 8.029, 0.0], [-2.007, 4.015, 0.0], [-2.007, 8.029, 0.0], [-2.007, 10.037, 1.411], [-6.022, 6.022, 1.411], [-6.022, 10.037, 1.411], [2.007, 6.022, 1.411], [2.007, 10.037, 1.411], [-2.007, 6.022, 1.411], [0.0, 10.037, 2.822], [-4.015, 6.022, 2.822], [-4.015, 10.037, 2.822], [-4.015, 14.051, 2.822], [0.0, 2.007, 2.822], [0.0, 6.022, 2.822], [0.0, 12.044, 4.245], [-4.015, 8.029, 4.245], [-4.015, 12.044, 4.245], [0.0, 0.0, 4.245], [0.0, 4.015, 4.245], [0.0, 8.029, 4.245], [-2.003, 12.04, 5.659], [-6.022, 8.031, 5.673], [2.001, 4.024, 5.659], [2.013, 8.034, 5.663], [-2.007, 4.018, 5.673], [-2.012, 8.024, 5.666], [-2.015, 10.034, 7.069], [-6.037, 10.053, 7.073], [-1.995, 14.04, 7.074], [-1.983, 2.006, 7.08], [2.009, 6.028, 7.072], [-2.024, 6.025, 7.092], [-4.028, 10.094, 8.472], [0.007, 9.997, 8.465], [-4.009, 14.025, 8.477], [-4.027, 6.013, 8.519], [0.01, 2.02, 8.523], [0.004, 6.048, 8.488], [-4.043, 8.091, 9.861], [-4.008, 12.068, 9.966], [-0.008, 11.972, 9.886], [-3.986, 16.014, 9.886], [0.017, 4.07, 9.916], [-0.001, 8.028, 9.949], [-2.071, 8.104, 11.284], [-1.969, 11.996, 11.346], [-6.022, 8.108, 11.332], [-6.044, 11.987, 11.392], [-2.009, 3.992, 11.294], [2.068, 8.012, 11.322], [-2.538, 6.054, 12.884], [-5.535, 6.048, 12.942], [-2.514, 10.032, 13.15], [2.068, 5.998, 13.08], [-1.415, 2.005, 12.978], [-6.33, 10.013, 13.256], [0.13, 9.573, 14.472], [-0.301, 6.64, 14.62], [-3.667, 13.63, 14.933], [-1.496, 11.716, 16.148], [-1.809, 8.946, 17.87], [-3.096, 15.914, 16.666], [-0.07, 2.645, 17.113], [-0.719, 5.562, 17.27], [-3.668, 5.888, 17.03], [1.17, 9.559, 17.239], [2.988, 3.551, 16.95], [-4.267, 8.667, 16.036], [2.038, 6.668, 17.836], [1.8, 4.625, 20.107], [1.507, 8.148, 20.492], [0.42, 11.141, 19.748], [-4.215, 6.328, 19.923], [-4.707, 9.318, 19.239], [-2.616, 11.776, 19.037], [-3.176, 14.837, 19.511], [0.207, 1.74, 19.915], [-1.207, 4.658, 20.639], [-1.492, 7.616, 20.509]]}}], "notes_on_the_results": {"notes": ["in cells 1 and 2 the two interfaces together are rich in the semiconductor's anions, as the search could choose among a face's endings and add atoms; a real contact with fewer to draw on could have another barrier", "the search could add or remove atoms at the chemical potentials given, as if from a reservoir, and the interface energy includes what that gained; had the two crystals been their only source, with pure elements left over or the alloy's proportions shifted, the same cells would give 0.67 J/m², or less if those elements reacted in turn", "in cells 1 and 2 the thin contact has sheared, changed its structure or lost its order, as most atoms in its middle have left its crystal's sites, and the interface energy includes what that gained", "along (001) this ordered alloy is a stack of pure planes, and the search tried only three of each face's four endings, so which parent compound's layer meets the contact, and a surplus of up to a plane, may come from that limit or from only a slight preference"]}, "run_times": ["structure search with the learned potential PET-MAD, 2 runs (107 to 149 atoms): 505 to 571 s each on 16 vCPUs (AMD EPYC).", "r²SCAN relaxation in our DFT code, 2 runs (107 to 149 atoms): 85 to 475 s each on 16 vCPUs (AMD EPYC, Intel Xeon).", "r²SCAN single point in our DFT code (107 atoms): 719 s on 16 vCPUs (AMD EPYC).", "r²SCAN single point in our DFT code (149 atoms): 174 s on 60 vCPUs (AMD EPYC)."]}